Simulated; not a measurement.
{"formula": "Ni2Rh3Pt4", "space_group": "C2/m", "property": "magnetic moments under pressure", "method": {"name": "r²SCAN, from cells of slightly less and more volume with the shape and atoms relaxed, at 0 K", "program": "dft", "known_error": "In our tests of r²SCAN on three strongly magnetic metals, the net moment's fall with pressure was within 12% of the measured one in two of them, but three times too small in YFe₂, and in 29 crystals whose d ln m/d ln V was 1 or more, another meta-GGA found no magnetic order in half, and typically differed by a factor of two in the rest."}, "notes": ["The values leave out spin–orbit coupling.", "The remaining notes are on the crystal's structure and ground state.", "The magnetic orders were compared without spin–orbit coupling, which is strong on Rh, and can change which is lowest.", "r²SCAN can give a metal moments that are too large, or that the real one lacks, and can choose the wrong order."], "values": {"log_moment_slope_with_log_volume": 3.08, "hydrostatic_bulk_modulus_GPa": 240}, "structure": {"cell": {"a": 8.559, "b": 3.803, "c": 8.109, "beta": 108.16}, "sites": [["Ni", "4i", 0.3342, 0, 0.7766], ["Rh", "2a", 0, 0, 0], ["Rh", "4i", 0.331, 0, 0.448], ["Pt", "4i", 0.0005, 0, 0.3299], ["Pt", "4i", 0.3308, 0, 0.112]], "relaxed_in": "r²SCAN", "starting_structure": "a calculated one from the Alexandria database"}, "ground_state": {"method": "r²SCAN", "program": "dft", "energy_above_hull_meV_per_atom": 30, "magnetic_order": "ferromagnetic"}, "notes_on_the_results": {"notes": ["With 2% less and more volume (steps of 0.02 in ln V), and the shape and atoms relaxed, in the same magnetic order, the pressure changes by +5.07 and −4.52 GPa, which is a bulk modulus of 240 GPa. Each 1% of volume changes a by 0.38%, b by 0.29% and c by 0.34%, and the angles too.", "The integral of the spin density's size, which is 0.68 μB per atom, changes by −5.94% when squeezed and by +6.40% when stretched, so d ln m/d ln V is 3.08. The net moment changes by −0.319 and +0.345 μB per formula unit."]}, "run_times": {"this_property": ["r²SCAN relaxation in a fixed cell, 9 runs (9 atoms, 768 k-points, spin-polarised): from 31 s to 94 s (both of those: 3 steps) on 16 vCPUs, summing to 8.0 min."]}}